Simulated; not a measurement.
{"formula": "Sb2O3", "space_group": "Fd-3m", "property": "relaxed structure and ground state", "method": {"name": "r²SCAN+rVV10", "program": "dft", "spin_orbit_shift_from": {"band gap": "r²SCAN+rVV10+SOC", "formation energy": "r²SCAN+rVV10+SOC"}, "in_general": "The crystal is relaxed with density functional theory in a plane-wave PAW code, using r²SCAN+rVV10, with spin. That is r²SCAN, a meta-GGA functional, with the nonlocal rVV10 term for dispersion forces. DFT starts from a learned potential's guess (PET-MAD or PET-OMat) where that lies near the starting structure, and from the starting structure too where the guess goes far. A few collinear magnetic orders are tried wherever a moment survives, and the relaxation keeps the starting symmetry unless such an order lowers it. All this is at 0 K, for perfectly ordered crystals, without zero-point energy, spin–orbit coupling or a Hubbard U."}, "structure": {"origin_choice": 2, "cell": {"a": 11.096}, "sites": [["Sb", "32e", 0.2409, 0.2409, 0.2409], ["O", "48f", 0.3123, 0.125, 0.125]], "relaxed_in": "r²SCAN+rVV10", "starting_structure": "a measured one from the Crystallography Open Database", "before_relaxation": {"space_group": "Fd-3m", "origin_choice": 2, "cell": {"a": 11.152}, "sites": [["Sb", "32e", 0.2397, 0.2397, 0.2397], ["O", "48f", 0.3113, 0.125, 0.125]]}}, "values": {"volume_Å3_per_atom": 17.08, "density_g_per_cm3": 5.67, "formation_energy_eV_per_atom": -1.446, "cohesive_energy_eV_per_atom": 4.27, "band_gap_eV": 3.4, "least_direct_gap_eV": 3.63, "formation_energy_with_spin_orbit_eV_per_atom": -1.431, "band_gap_with_spin_orbit_eV": 3.31, "magnetic_order": "none"}, "measured": ["Measured at an unlisted temperature: a = 11.152 Å (Svensson, Acta Crystallographica B, 1975; COD 9007609). The relaxed volume is 1.5% smaller. In the measured cell, the relaxed fractional coordinates put every atom within 0.03 Å of its measured place."], "notes_on_the_results": {"notes": ["Relaxed Sb₂O₃: space group Fd-3m, 20 atoms in the primitive cell, 17.08 Å³ per atom, 5.67 g/cm³", "Neighbours: Sb has 3 O at 1.98 Å [SbO₃ trigonal pyramid]. O has 2 Sb at 1.98 Å (133° apart). The shortest Sb–Sb distance is 3.64 Å.", "The strongest bonds, judged by their lengths, form separate Sb₄O₆ groups, and the shortest contact between those is Sb–O at 2.89 Å.", "Formation energy: −1.446 eV per atom, from rhombohedral Sb (space group R-3m) and O₂ molecules.", "Magnetism: no moments survive from a start with parallel spins.", "Band gap (r²SCAN+rVV10): 3.40 eV, indirect, from a point near k = (0.62, 0.62, 0) to Γ. The least direct gap is 3.63 eV, at a point near k = (0.21, 0.01, 0). Here k is in the reciprocal axes of the conventional cell.", "Band gap in r²SCAN+rVV10, with spin–orbit coupling: 3.31 eV, against 3.40 eV without it. With it the least direct gap is 3.56 eV.", "In r²SCAN+rVV10 the coupling raises the formation energy by 0.015 eV per atom, to −1.431."]}, "run_times": {"this_calculation": ["r²SCAN+rVV10 single point, 2 runs (20 atoms): 4 s (16 k-points) and 9 s (3×3×3 k-mesh, spin-polarised) on 4 vCPUs (AMD EPYC).", "r²SCAN+rVV10 relaxation (20 atoms, 3×3×3 k-mesh, 7 steps): 9 s on 4 vCPUs (AMD EPYC).", "r²SCAN+rVV10 relaxation (20 atoms, 5×5×5 k-mesh, 2 steps): 5 s on 16 vCPUs (Intel Xeon).", "r²SCAN+rVV10 single point with band energies (20 atoms, 3×3×3 k-mesh, bands at 21 k-points): 16 s on 16 vCPUs (Intel Xeon).", "r²SCAN+rVV10 single point with band energies, 3 runs (20 atoms, 3×3×3 k-mesh): from 6 s (bands at 13 k-points) to 6 s (bands at 15 k-points) on 4 vCPUs (AMD EPYC), summing to 18 s.", "r²SCAN+rVV10+SOC single point with band energies (20 atoms, 16 k-points, bands at 9 k-points): 9 s on 16 vCPUs (Intel Xeon).", "Together these used 11 vCPU-minutes."]}}